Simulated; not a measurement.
{"formula": "Mo5Ge3", "space_group": "I4/mcm", "property": "dilute substitutional solute", "of": {"solute": "B", "on_the_site_of": "Ge"}, "method": {"name": "r²SCAN supercell, relaxed in a fixed cell and corrected for its strain", "program": "dft", "known_error": "In pure non-magnetic metals, plain r²SCAN missed 22 measured heats of solution by 0.13 eV on average and up to 0.5, 32 changes of volume by 0.6 Å³ and up to 3.8, with transition metals' the worst, and 18 bindings with a vacancy by 0.07 eV and up to 0.2, and all three heats at saturation were 0.3 to 0.7 eV too high; no compound was checked."}, "notes": ["One atom of B took the place of one of Ge in a supercell of 48 atoms that repeats every 9.8 Å, and the atoms were relaxed in the fixed cell. Each of two unlike sites was calculated.", "An element's sites are numbered in the order in which the structure lists them."], "caution": "Some of these results are doubtful; see the notes after them.", "values": {"replaces": "Ge", "site": ["Ge", "4a", 0, 0, 0.25], "heat_of_solution_from_its_element_eV": -0.09, "chemical_potential_of_the_replaced_atom_for_that_heat_from_its_element_eV": -0.14, "heat_of_solution_at_saturation_eV": 0.8, "change_of_volume_Å3_per_solute_atom": -9.0}, "structure": {"cell": {"a": 9.847, "c": 4.958}, "sites": [["Mo", "4b", 0, 0.5, 0.25], ["Mo", "16k", 0.0775, 0.23, 0], ["Ge", "4a", 0, 0, 0.25], ["Ge", "8h", 0.1678, 0.6678, 0]], "relaxed_in": "r²SCAN", "starting_structure": "a calculated one from the Materials Project"}, "ground_state": {"method": "r²SCAN", "program": "dft", "energy_above_hull_meV_per_atom": 47, "magnetic_order": "none"}, "notes_on_the_results": {"notes": ["Its heat of solution on Ge1 is −0.09 eV, counted from α-rhombohedral B (space group R-3m), so dissolving it gives off heat. By these energies the host lies above a mixture of other phases, and so can't grow in equilibrium. The conditions that those would set stand in for its growth, with a chemical potential, counted from the element at 0 K, of −0.14 eV for Ge. The heat would be 0.21 eV on Ge2. At saturation the heat on Ge1 is 0.80 eV, with chemical potentials, counted from the elements at 0 K, of −0.89 eV for B and −0.14 eV for Ge, in equilibrium with solid MoGe₂ from the Materials Project, solid Mo₃Ge from the Materials Project and solid MoB from the Materials Project. The higher the heat at saturation, the less dissolves there. The other elements' sites weren't calculated, and may be cheaper. The host lies 47 meV per atom above its competing phases of other formulas, and is taken as level with them for the chemical potentials, which is a convention: setting them by the host and some of those phases could move a heat by many times that much.", "With the B on Ge1, relaxing moves the nearest atoms: 2 Ge by 0.11 Å inwards; 8 Mo by 0.10 Å inwards. The B stays on the site, and as nearest neighbours has 2 Ge at 2.37 Å and 8 Mo at 2.59 Å. By the cell's stress and the host's bulk modulus, each atom of B would shrink the crystal by 9.0 Å³, or 60% of a mean atom's volume. For the fixed cell's strain, 0.05 eV has been taken off its energy there. This state has no moments, and no run started with one on the solute.", "On Ge2 the B would change the volume by −6.9 Å³, and has 10 Mo at 2.41 to 2.80 Å.", "No site between the atoms was calculated, and B usually prefers one in a metal. Each cell was relaxed again after the B had been pushed 0.3 Å off its place, so that no symmetry could hold it. That gained no more than 0.02 eV. A lower form may still have been missed. Zero-point motion and the entropy of vibrations are left out."]}, "run_times": {"this_property": ["Choice of a supercell: 2 s on 16 vCPUs (AMD EPYC).", "r²SCAN single point (16 atoms, 600 k-points): 4.1 min on 4 vCPUs (Intel Xeon 6975P-C).", "r²SCAN single point, 6 runs: from 42 s (48 atoms, 3×3×3 k-mesh, spin-polarised) to 90 s (48 atoms, 200 k-points) on 16 vCPUs (AMD EPYC), summing to 6.0 min.", "r²SCAN relaxation in a fixed cell, 6 runs (48 atoms, 3×3×3 k-mesh): from 23 s (4 steps) to 87 s (7 steps) on 16 vCPUs (AMD EPYC), summing to 4.7 min.", "Together these used 3.1 vCPU-hours.", "Its runs, timed or not, include those on the perfect crystal, but not any shared ones behind its elements' energies and its competing phases."]}}